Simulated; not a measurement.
{"formula": "MnH10C8O12", "space_group": "P-1", "property": "refractive index and optical absorption", "method": {"name": "r²SCAN+U+rVV10 by independent particles, moved to HSE06's gap, without excitons, local fields, phonons or spin–orbit coupling", "program": "dft", "known_error": "We have no test on magnets, and in our tests on 54 other crystals with direct gaps over 1.2 eV, it missed the refractive index measured below the gap by 3% on average."}, "notes": ["In a magnet one shift for all transitions is crude, and those within an ion's own shell, which colour many such crystals, are missing. Local fields would lower the index and the absorption most for light polarised perpendicular to its layers. In our tests on four layered semiconductors, that index less the one within the layers was 0.2 to 0.6 too high, so a large birefringence may be half the real one, and a small one many times too small or of the wrong sign.", "The onsets share the error of HSE06's gap. In our tests on eight chalcogenides of divalent manganese, HSE06 missed the measured gap by 0.3 eV on average, and was about 1 eV too narrow in the one oxide.", "Coordinates of k are in the reciprocal axes of the conventional cell.", "The remaining notes are on the crystal's structure and ground state.", "In our tests on oxides of divalent Mn or Ni, the gap in r²SCAN with a U was mostly too narrow, by up to 1.8 eV.", "r²SCAN+U+rVV10 can choose the wrong magnetic order, or give one to a crystal that really has none."], "caution": "The crystal's structure or ground state is in some doubt; see the notes after the results.", "values": {"refractive_index_at_long_wavelengths": 1.77, "electronic_permittivity": 3.14, "refractive_index_at_589_nm": 1.83, "refractive_index_at_589_nm_by_polarisation": {"at 42° from b": 1.47, "at 27° from c": 1.96, "at 54° from b": 2.0}, "birefringence_at_long_wavelengths": 0.468, "birefringence_at_589_nm": 0.53, "abbe_number": 19, "onset_of_direct_absorption_at_1_per_μm_eV": 4.12, "onset_above_band_gap_eV": 0.26, "onset_of_direct_absorption_at_10_per_μm_eV": 4.44, "direct_absorption_at_589_nm_per_μm": 0, "efficiency_of_an_ideal_solar_cell_0.5_μm_thick_by_direct_absorption_percent": 0.0}, "structure": {"cell": {"a": 5.072, "b": 7.317, "c": 8.834, "alpha": 65.34, "beta": 76.58, "gamma": 75.24}, "sites": [["Mn", "1a", 0, 0, 0], ["H", "1b", 0, 0, 0.5], ["H", "1g", 0, 0.5, 0.5], ["H", "2i", 0.088, 0.3886, 0.8602], ["H", "2i", 0.1834, 0.2996, 0.0369], ["H", "2i", 0.2402, 0.823, 0.2842], ["H", "2i", 0.4692, 0.7747, 0.1441], ["C", "2i", 0.3285, 0.3148, 0.2833], ["C", "2i", 0.3692, 0.3325, 0.4359], ["C", "2i", 0.3654, 0.7984, 0.5661], ["C", "2i", 0.4, 0.822, 0.7159], ["O", "2i", 0.1421, 0.3764, 0.1953], ["O", "2i", 0.1934, 0.2664, 0.9373], ["O", "2i", 0.1828, 0.8744, 0.4678], ["O", "2i", 0.2276, 0.4157, 0.5356], ["O", "2i", 0.2698, 0.9246, 0.7995], ["O", "2i", 0.2689, 0.7992, 0.1801]], "relaxed_in": "r²SCAN+U+rVV10 (U = 1.7 eV on Mn)", "starting_structure": "a measured one from the Crystallography Open Database"}, "ground_state": {"method": "r²SCAN+U+rVV10", "program": "dft", "energy_above_hull_meV_per_atom": 197, "magnetic_order": "ferromagnetic", "kind_of_order_is_decided_in_this_method": false}, "notes_on_the_results": {"notes": ["Every transition is moved up by 1.06 eV, which makes the least direct gap 3.95 eV, as in HSE06. The band gap in HSE06 is 3.86 eV, and without a phonon or the flip of a spin nothing is absorbed between the two.", "The transition across r²SCAN+U+rVV10's least direct gap, at the zone-boundary point k = (0.5, 0, 0.5), is forbidden or nearly so: its Kane energy 2|p|²/m is under 0.01 eV. The first transition at that point whose mean Kane energy is 1 eV or more lies 0.49 eV higher.", "Some polarisation reaches 1 per μm at 3.97 eV, and at 4.58 eV all of them do, a spread of 0.60 eV. The first polarisation lies at 53° from b and the last at 37° from b, 63° apart. In between, the strongest absorption falls back to 0.95 per μm, at 4.08 eV.", "Up to 11 eV, the mean ε₂, smoothed, has peaks of 7.4 at 5.2 eV and 2.7 at 8.5 eV.", "The remaining notes are on the crystal's structure and ground state.", "Its volume ends 6% smaller than in the measured structure from which it began. The calculation leaves out thermal and zero-point expansion.", "The magnetic order is undecided, since the lowest states are too close to rank with confidence.", "The gap depends on the order: in r²SCAN+U+rVV10 and on the same k-points, another state, with opposed spins and no net moment, has a gap that is 0.07 eV wider."]}, "run_times": {"this_property": ["HSE06 single point with band energies (31 atoms, 24 k-points, bands at 5 k-points, spin-polarised): 53 s on 16 vCPUs (AMD EPYC).", "r²SCAN+U+rVV10 single point with independent-particle optics, 2 runs (31 atoms, 160 k-points, spin-polarised): 67 s (1 k-point for the optics, 48 empty bands) and 18 min (77 empty bands) on 16 vCPUs (AMD EPYC).", "Together these used 5.4 vCPU-hours."]}}